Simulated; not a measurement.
{"formula": "Rb(O2)F2", "space_group": "P-1", "property": "Bader charges", "method": {"name": "r²SCAN+rVV10, with Bader's analysis of the density", "program": "our DFT code", "known_error": "In our tests on over 100 crystals, our DFT code's and VASP's mean charges of an element differed by 0.01 e in the median, and by about 0.3 e at most, in perchlorates, where our DFT code's match a calculation with all the electrons."}, "notes": ["A Bader charge is not an oxidation state: in a salt it's usually smaller, and in an alloy it also counts how the atoms share the space.", "Our own script averages the atoms' charges, and gives any maximum of the density on a bond between two like atoms of a non-metal or metalloid to those atoms.", "The remaining notes are on the crystal's structure and ground state.", "Where the moments lie on non-metals, the gap in r²SCAN+rVV10 can be far narrower than a hybrid functional's.", "r²SCAN+rVV10 can choose the wrong magnetic order, or give one to a crystal that really has none."], "caution": "The crystal's structure or ground state is in some doubt; see the notes after the results.", "values": {"mean_charges_e": {"Rb": 0.9, "O": 0.19, "F": -0.64}, "mean_basin_volumes_Å3": {"Rb": 25.7, "O": 12.7, "F": 17.0}}, "structure": {"cell": {"a": 3.919, "b": 4.027, "c": 6.145, "alpha": 79.29, "beta": 76.53, "gamma": 65.81}, "sites": [["Rb", "1a", 0, 0, 0], ["O", "2i", 0.4968, 0.6437, 0.5049], ["F", "2i", 0.2694, 0.3163, 0.2393]], "relaxed_in": "r²SCAN+rVV10", "starting_structure": "a calculated one from the Alexandria database"}, "ground_state": {"method": "r²SCAN+rVV10", "program": "our DFT code", "energy_above_hull_meV_per_atom": 65, "magnetic_order": "antiferromagnetic", "kind_of_order_is_decided_in_this_method": false}, "notes_on_the_results": {"notes": ["The remaining notes are on the crystal's structure and ground state.", "The crystal's relaxation began in space group C2/m with 5 atoms in the primitive cell, and didn't keep that symmetry.", "Started from a learned potential's guess instead, DFT relaxes the crystal into another form, with space group C2/m and 14.60 Å³ per atom, which is 14 meV per atom lower, and which the energy above the hull doesn't count.", "The magnetic order is undecided, since the lowest states are too close to rank with confidence.", "The pattern of the opposed spins is in doubt, since the order that was lowest in rougher runs seems to lack a change of structure by which the ground state gained. The gap depends on the order: in r²SCAN+rVV10 and on the same k-points, another state, with a net moment of 1.0 μB per formula unit, has a gap that is 0.14 eV narrower."]}, "run_times": {"this_property": ["Our DFT code, r²SCAN+rVV10 single point with Bader charges (10 atoms, 240 k-points, spin-polarised): 17 s on 16 vCPUs (Intel Xeon)."]}}